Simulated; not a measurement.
{"formula": "LiTmO2", "space_group": "Pnma", "property": "relaxed structure and formation energy", "method": {"name": "r²SCAN", "program": "our DFT code", "known_error": "On compounds of trivalent lanthanides with 4f in the core in our tests, it missed measured volumes by 1.5% and five formation enthalpies by 0.1 eV per atom on average. Its competing phases and elements may have used any of our builds. Put on one zero, their energies agreed within 0.13 meV per atom in nine of ten, but about one magnetic run in fifty ended in another state."}, "notes": ["A learned potential took the relaxation's first steps, and DFT finished it. No distortion of lower symmetry was looked for, except any that an order of spins or orbitals brings, so the crystal may be unstable against one.", "The hull is built from a list of measured and predicted phases of these elements, in the same method. Most of those were relaxed by a learned potential and then loosely by DFT, which in a few left the potential's cell as it was.", "A label such as O1 counts that element's sites, in the structure's order.", "The formation energy is relative to bcc Li, hcp Tm (taken without spin, though weak 5d moments would lower that metal by about 25 meV per atom in r²SCAN with 4f frozen) and O₂ molecules.", "Tm is calculated as trivalent, with its 4f electrons held in the core, so their moment and levels are left out. Its PAW file is pslibrary's, regenerated with an added f projector that was set by agreement with VASP.", "Holding 4f in the core leaves false steps in formation energy from one lanthanide to the next. In our tests against measurement, and relative to La₂O₃, the sesquioxides in plain r²SCAN are bound too weakly by 0.4 eV for each Pr, 0.25 for Nd and 0.1 for Sm, and too strongly by up to 0.1 for Tb to Er and 0.2 for Tm. Gd's and Lu's, with 4f in the valence, are 0.15 and 0.2 too weak on that scale. The steps are smaller in alloys. The energy above the hull mostly cancels these steps. A frozen 4f shell overstates the lanthanides' contraction. In our r²SCAN tests against measured cells, insulators' volumes were typically 2% too large with Pr or Nd and 1 to 2% too small with Dy to Tm, against 0.5% too large with Y, La or Lu. Tm's empty 4f level may really lie below the conduction band, and narrow the gap.", "The gap in r²SCAN is usually too narrow, unless a real 4f level lies inside it."], "structure": {"cell": {"a": 10.918, "b": 3.298, "c": 5.218}, "sites": [["Li", "4c", 0.0692, 0.25, 0.0962], ["Tm", "4c", 0.3601, 0.25, 0.0474], ["O", "4c", 0.0256, 0.25, 0.7396], ["O", "4c", 0.2089, 0.25, 0.3144]], "relaxed_in": "r²SCAN", "before_relaxation": {"source": "a calculated one from the Open Quantum Materials Database", "space_group": "Pnma", "cell": {"a": 10.928, "b": 3.302, "c": 5.222}, "sites": [["Li", "4c", 0.0695, 0.25, 0.0963], ["Tm", "4c", 0.3602, 0.25, 0.0472], ["O", "4c", 0.025, 0.25, 0.7394], ["O", "4c", 0.21, 0.25, 0.3163]]}}, "values": {"formation_energy_eV_per_atom": -3.273, "energy_above_hull_meV_per_atom": 0, "band_gap_eV": 5.49, "gap_is_direct": false, "least_direct_gap_eV": 5.53, "density_g_per_cm3": 7.35, "volume_Å3_per_atom": 11.74, "magnetic_order_without_4f_moments": "none", "dimensions_of_bonding": 3, "is_polar": false, "nearest_neighbours_Å": {"Li–O": 1.9, "Tm–O": 2.16}, "neighbours": {"Li": "4 O (1 at 1.90, 1 at 1.92 and 2 at 2.13 Å) [LiO₄, with angles of 99, 102, 106 and 141°]", "Tm": "6 O at 2.16 to 2.35 Å [TmO₆ octahedron, angles 82 to 98°]", "O1": "3 Li (1 at 1.92 and 2 at 2.13 Å) and 3 Tm (2 at 2.30 and 1 at 2.35 Å)", "O2": "1 Li at 1.90 Å and 3 Tm (1 at 2.16 and 2 at 2.18 Å)"}, "shortest_distances_of_other_pairs_Å": {"Li–Li": 2.45, "Li–Tm": 2.94, "Tm–Tm": 3.3}, "lowest_mixture_of_other_formulas": [{"formula": "Tm2O3", "space_group": "Ia-3", "share_of_atoms": 0.625, "formation_energy_eV_per_atom": -4.015, "structure_is_from": "the Materials Project"}, {"formula": "Li2O", "space_group": "Fm-3m", "share_of_atoms": 0.375, "formation_energy_eV_per_atom": -1.982, "structure_is_from": "the Materials Project"}], "energy_above_that_mixture_meV_per_atom": -21}, "notes_on_the_results": {"notes": ["Through its 4 O, Li shares edges with 2 Li and 3 Tm, and corners with 2 Li (Li–O–Li 102°) and 6 Tm. Through its 6 O, Tm shares edges with 3 Li and 4 Tm, and corners with 6 Li and 4 Tm (Tm–O–Tm 129°).", "Only estimates put some other structures of this formula higher, so one may still be lower. They rest partly on a stored DFT result in VASP's r²SCAN, shifted by a fit to the scale of our DFT code's r²SCAN, and partly on a structure that a learned potential relaxed, and DFT didn't. The nearest are in space groups P2_1/c and I4_1/amd, and are estimated to lie about 10 and 20 meV per atom higher.", "The relaxed crystal is itself among the listed phases, one built by analogy with a form of LiDyO₂.", "No moments survive from a start with parallel spins.", "The band gap is indirect, from a point near k = (0, 0, 0.12) to Γ. At their nearest, the two edges' k-points lie 0.15 Å⁻¹ apart. The least direct gap lies at a point near k = (0, 0, 0.06). Here k is in the reciprocal axes of the conventional cell."]}, "run_times": {"relaxation_and_ground_state": ["The learned potential PET-OMat, first guess at the structure, which DFT may not use (16 atoms): 8 s on 4 vCPUs (Intel Xeon).", "Our DFT code, r²SCAN single point, 2 runs (16 atoms): 18 s (60 k-points, spin-polarised) and 20 s (216 k-points) on 4 vCPUs (Intel Xeon).", "Our DFT code, r²SCAN relaxation (16 atoms, 60 k-points, 5 steps): 21 s on 4 vCPUs (Intel Xeon).", "Our DFT code, r²SCAN single point with band energies (16 atoms, 60 k-points, bands at 85 k-points): 13 s on 16 vCPUs (Intel Xeon).", "Our DFT code, r²SCAN single point with band energies, 2 runs (16 atoms, 60 k-points): 10 s (bands at 11 k-points) and 10 s (bands at 7 k-points) on 4 vCPUs (Intel Xeon).", "Together these used 9.3 vCPU-minutes."]}}